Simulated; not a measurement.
{"formula": "FeNi", "space_group": "C2/m", "property": "Bader charges", "method": {"name": "r²SCAN, with Bader's analysis of the density", "program": "our DFT code", "known_error": "In our tests on over 100 crystals, our DFT code's and VASP's mean charges of an element differed by 0.01 e in the median, and by about 0.3 e at most, in perchlorates, where our DFT code's match a calculation with all the electrons."}, "notes": ["A Bader charge is not an oxidation state: in a salt it's usually smaller, and in an alloy it also counts how the atoms share the space.", "Our own script averages the atoms' charges, and gives any maximum of the density on a bond between two like atoms of a non-metal or metalloid to those atoms.", "Electrons between the atoms, as in an electride, count as an atom's unless the density has a maximum there.", "The remaining notes are on the crystal's structure and ground state.", "r²SCAN puts the magnetic metals Cr, Fe and Co too low in energy beside many of their compounds, so one that has been made can seem unstable, most of all where that element is among its competing phases.", "r²SCAN can give a metal moments that are too large, or that the real one lacks, and can choose the wrong order."], "caution": "The crystal's structure or ground state is in some doubt; see the notes after the results.", "structure": {"cell": {"a": 4.221, "b": 2.603, "c": 8.366, "beta": 102.53}, "sites": [["Fe", "4i", 0.2053, 0, 0.3712], ["Ni", "4i", 0.2748, 0, 0.876]], "relaxed_in": "r²SCAN", "starting_structure": "a calculated one from the Alexandria database"}, "values": {"mean_charges_e": {"Fe": 0.13, "Ni": -0.13}, "mean_basin_volumes_Å3": {"Fe": 11.1, "Ni": 11.3}}, "ground_state": {"method": "r²SCAN", "program": "our DFT code", "energy_above_hull_meV_per_atom": 91, "magnetic_order": "ferromagnetic"}, "notes_on_the_results": {"notes": ["The remaining notes are on the crystal's structure and ground state.", "The crystal lies 91 meV per atom above another structure of this formula, a measured one (COD 9010017) in space group P4/mmm."]}, "run_times": {"this_property": ["Our DFT code, r²SCAN single point with Bader charges (4 atoms, 5,103 k-points, spin-polarised): 64 s on 16 vCPUs (Intel Xeon)."]}}